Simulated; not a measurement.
{"formula": "Y4Pd2InGe4", "space_group": "C2/m", "property": "orbital make-up of the electronic states", "method": {"name": "r²SCAN, with Löwdin's projections of the states", "program": "our DFT code", "known_error": "In our tests on 61 crystals, our DFT code and VASP agreed within 0.05 eV on a centre and 1 point on a share nine times in ten, but another choice of orbitals often changes a share by 10 to 60% of itself, and typically moves a centre by 0.1 eV, or by 0.3 for an early metal's d and 0.7 for a metal's p."}, "notes": ["Our DFT code projects the states on free atoms' orbitals, made orthogonal by Löwdin's method, and our own script averages over energy, so counts and shares are approximate.", "A shell's centre is the mean energy of the middle 80% of its filled states, over all its element's atoms, and its marks are the means around their 10% and 90% points. Its count includes its share of the bonds, so a formally empty shell has one too.", "Energies are from the Fermi level, and states are counted down to −12 eV, or −17 for Y 4d, In 5s, In 5p, Ge 4s and Ge 4p. A shell may have gaps between its marks, so its centre is a mean and needn't be a level. Weight in a distant band can pull a mark far out, and the centre too.", "Densities of states are of both spins, and are converged to about 5%, except beside narrow peaks and in dips. Those at the Fermi level are averaged over about 0.1 eV, so beside a steep edge they take in its tail.", "The rest of the states lies in shells that aren't named, such as most elements' outer s, or in no orbital, as between the atoms. Most metals' empty p shells aren't projected on, so their neighbours' counts and shares take in part of that weight.", "The d shell of Y is wide enough to take in part of the neighbours' states, so its weight in the filled states and at the Fermi level can be too high.", "These states are calculated without spin–orbit coupling, which would split In 5p."], "structure": {"cell": {"a": 15.818, "b": 4.249, "c": 7.153, "beta": 107.78}, "sites": [["Y", "4i", 0.3444, 0, 0.0763], ["Y", "4i", 0.4128, 0, 0.6197], ["Pd", "4i", 0.2191, 0, 0.6301], ["In", "2a", 0, 0, 0], ["Ge", "4i", 0.0621, 0, 0.6577], ["Ge", "4i", 0.1921, 0, 0.2386]], "relaxed_in": "r²SCAN", "starting_structure": "a calculated one, made by putting other elements into a structure from the Materials Project or the Crystallography Open Database and relaxing it with the learned potential PET-OMat"}, "values": {"filled_shells": {"Y 4d": {"electrons_per_atom": 2.1, "centre_eV": -2.42, "lower_mark_eV": -7.3, "upper_mark_eV": -0.4}, "Pd 4d": {"electrons_per_atom": 9.3, "centre_eV": -3.42, "lower_mark_eV": -4.6, "upper_mark_eV": -1.7}, "In 5s": {"electrons_per_atom": 1.1, "centre_eV": -6.09, "lower_mark_eV": -9.3, "upper_mark_eV": -3.0}, "In 5p": {"electrons_per_atom": 2.1, "centre_eV": -3.01, "lower_mark_eV": -8.4, "upper_mark_eV": -0.8}, "Ge 4s": {"electrons_per_atom": 1.3, "centre_eV": -8.88, "lower_mark_eV": -10.5, "upper_mark_eV": -4.6}, "Ge 4p": {"electrons_per_atom": 3.0, "centre_eV": -2.82, "lower_mark_eV": -5.4, "upper_mark_eV": -0.7}}, "states_at_the_fermi_level_per_eV_per_atom": 0.26, "mean_states_per_eV_per_atom_in_ranges_from_the_fermi_level": {"−1.5 to 0 eV": 0.53, "−0.3 to 0 eV": 0.35, "0 to 0.3 eV": 0.25, "0 to 1.5 eV": 0.4}, "shares_at_the_fermi_level_percent": {"Y 4d": 48, "Ge 4p": 27, "Pd 4d": 14, "In 5p": 4, "Ge 4s": 1, "the rest": 5}, "states_at_the_fermi_level_per_eV_per_atom_of_its_element": {"Y 4d": 0.35, "Pd 4d": 0.2, "In 5s": 0.012, "In 5p": 0.12, "Ge 4s": 0.01, "Ge 4p": 0.2}}, "ground_state": {"method": "r²SCAN", "program": "our DFT code", "energy_above_hull_meV_per_atom": 0, "magnetic_order": "none"}, "notes_on_the_results": {"notes": ["Within 1.5 eV of the Fermi level the density of states, per eV and atom and averaged over about 0.1 eV, is highest (0.73) at the lower end of that range. Within 1.5 eV of the Fermi level it is lowest (0.24) at +0.15 eV."]}, "run_times": {"this_property": ["Our DFT code, r²SCAN single point with density of states (11 atoms, 405 k-points, 2,560-point k-mesh for the density of states): 70 s on 16 vCPUs (AMD EPYC)."]}}